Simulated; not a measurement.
{"formula": "TlHP2O7", "space_group": "P2_1/c", "property": "effective masses", "method": {"name": "r²SCAN without spin–orbit coupling or phonons, as the bare bands' conductivity masses, averaged over each edge's carriers at 300 K", "program": "The DFT code and BoltzTraP2 26.3.1", "known_error": "We have no test on bands as narrow as its holes', whose masses depend strongly on the functional, and whose real carriers often hop as small polarons, while in our tests the electrons' masses of 12 semiconductors were 8% off HSE06's."}, "notes": ["A carrier's mass is the harmonic mean over directions.", "The distance to the next band is the least at one k-point, among the states within 0.1 eV of the edge.", "Coordinates of k are in the reciprocal axes of the conventional cell.", "The remaining notes are on the crystal's structure and ground state.", "The gap in r²SCAN is typically 20 to 30% too narrow, by our tests."], "structure": {"cell": {"a": 7.278, "b": 9.026, "c": 9.928, "beta": 119.35}, "sites": [["Tl", "4e", 0.0246, 0.2074, -0.0011], ["H", "4e", 0.444, 0.5558, 0.7892], ["P", "4e", 0.0606, 0.0067, 0.7358], ["P", "4e", 0.442, 0.6415, 0.2675], ["O", "4e", -0.0031, 0.5067, 0.3631], ["O", "4e", 0.0606, 0.1709, 0.7036], ["O", "4e", 0.0708, 0.0855, 0.4049], ["O", "4e", 0.2992, 0.5528, 0.3208], ["O", "4e", 0.3221, 0.7235, 0.6735], ["O", "4e", 0.3641, 0.1808, 0.0845], ["O", "4e", 0.4833, 0.5368, 0.1609]], "relaxed_in": "r²SCAN", "starting_structure": "a measured one from the Crystallography Open Database"}, "values": {"electron_mass_mₑ": 0.57, "electron_masses_by_direction_mₑ": {"at 13° from the normal to the ab plane": 0.5, "along b": 0.51, "at 13° from a": 0.74}, "electron_density_of_states_mass_mₑ": 0.56, "effective_density_of_conduction_states_at_300_K_per_cm3": 1e+19, "conduction_bottom_at": "Γ", "distance_to_the_next_conduction_band_eV": 1.12, "hole_mass_mₑ": 8.3, "hole_masses_by_direction_mₑ": {"along b": 4.1, "at 4° from the normal to the ab plane": 11, "at 4° from a": 41}, "hole_density_of_states_mass_mₑ": 14, "effective_density_of_valence_states_at_300_K_per_cm3": 1.4e+21, "valence_top_at": "near k = (0.37, 0.17, 0.17)", "distance_to_the_next_valence_band_eV": 0.0}, "ground_state": {"method": "r²SCAN", "program": "dft", "energy_above_hull_meV_per_atom": 0, "magnetic_order": "none"}, "run_times": {"this_property": ["r²SCAN single point with band energies, 6 runs (44 atoms, 20 k-points): from 5 s (bands at 1 k-point) to 96 s (bands at 320 k-points) on 16 vCPUs (AMD EPYC), summing to 4.5 min.", "BoltzTraP2, band interpolation and Boltzmann transport (44 atoms, 9 bands, 471 irreducible k-points): 5 s on 4 vCPUs (AMD EPYC).", "Together these used 73 vCPU-minutes."]}}